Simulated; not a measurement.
{"material": "amorphous SiO₂/largely crystalline HfO₂ with an oxide layer of 50% Ce and 50% Sc", "family": "dipole layers between amorphous silica and largely crystalline hafnia", "design": {"dopant": "Sc", "codopant": "Ce", "share": 50}, "added_cations_1e14_per_cm2": {"Ce": 3.63, "Sc": 3.63}, "method": "Learned potentials made this structure. NEP89 quenched the two films, and PET-MAD relaxed them, and then, with every mass set to 25 u, melted the middle of the stack at 5000 K, held it at 3200 K for 4.5 ps, cooled it to 1400 K in 9 ps and then to 100 K, and relaxed it. r²SCAN at 500 eV (PAW, Γ point, dipole correction) then relaxed it for up to 12 steps, towards 0.12 eV/Å. Atoms tagged 0 stayed where the potentials put them, and those tagged 2 moved as one body. The undoped stacks' and crystalline oxides' values were calculated beforehand in the DFT code, with the same PAW files. A threshold shift is the vacuum step of a blank, which is the same stack with a layer of HfO₂, less this stack's.", "check_against_measurements": "This method missed its check: for six elements, differences between mean shifts were 0.32 V off, where 0.25 was allowed and predicting no change gives 0.44. That supports a large change's direction, and not its size. The other quantities are unchecked. No measured shift was compared for Ce. Measured with Sc alone, in other stacks: −0.05 V for a whole film of its oxide, with fixed charge taken out (Adachi et al., ECS Transactions 11(4), 157, 2007).", "limits": "There is no silicon channel, gate metal or fixed charge, and the layer was put at the interface by hand. The potentials have no explicit long-range electrostatics. PET-MAD's energies favour large dipoles more than r²SCAN's do, so it probably exaggerates differences between layers. The slab's free faces can set its gap. The melt's height is fixed by an assumed volume for each oxide, which the added thickness mostly repeats.", "note": "This is one small glass. Its step scatters from glass to glass by 0.6 to 1.2 V, depending on the layer, so only the mean of many is a prediction. A state's shares are as the DFT code divides it among the atoms, and another division would give other shares.", "zero_of_the_shifts": "The blank only adds HfO₂ to HfO₂, which should shift nothing, yet its vacuum step lies 0.26 ± 0.05 V from that of the stack with no layer, for an unknown cause. So the zero of these shifts is unsure by about that much, and those from the blank were mostly more negative than the measured ones.", "threshold_shift_of_all_cells_V": {"mean": -0.417, "standard_error": 0.062, "cells": 126, "mean_from_the_stack_with_no_layer": -0.152}, "r2SCAN": {"vacuum_step_hafnia_less_silica_eV": -0.331, "slab_gap_eV": 1.036, "highest_filled_state_shares": {"O": 0.96, "Si": 0.0, "Hf": 0.04, "Ce": 0.0, "Sc": 0.0}, "lowest_empty_state_shares": {"O": 0.04, "Si": 0.0, "Hf": 0.0, "Ce": 0.96, "Sc": 0.0}, "threshold_shift_V": -0.417, "largest_force_left_eV_per_angstrom": 0.107, "dopants": {"Ce": {"effective_coordination_number": 3.97, "oxygen_bond_angstrom": 2.179, "share_of_its_oxygens_on_Si": 0.47, "share_of_its_oxygens_on_Hf": 0.33}, "Sc": {"effective_coordination_number": 4.66, "oxygen_bond_angstrom": 2.064, "share_of_its_oxygens_on_Si": 0.11, "share_of_its_oxygens_on_Hf": 0.78}}, "Si_O_Si_bridges": 44, "oxygens_on_one_Si": 8, "O_O_bonds": 0}, "structure_from_the_learned_potentials": {"cell_angstrom": [10.5, 10.5, 29.0], "elements": "O Si Si O Si Si O O O O O O O O Si Si O Si O O Si O Si O O O O O O O O O Si Si Si Si O Si O O O O O O O O O Si Si Si O O Si O Si Si Si O O Si O Si O O O O O O O O Si O O O O Hf O Hf Hf O O Hf O O Hf O O O O O O O O O Hf O O O O Hf Hf O Hf Hf Hf O O Hf O Hf O O Hf Hf Hf O Hf O Hf Hf O Hf O O O O O O O O O O O O Hf O O Hf O O Hf Hf O O O Ce Sc O O Ce O Ce Sc Sc O O O O O O O O O Sc O Ce", "tags": "0011110101001001111010101000011110000011100111111000010001011110000010012121122121112112222211121212122112222122222112121111111221211112222112121111111111111111111111", "positions_angstrom": [[3.792, 8.636, 7.636], [7.759, 6.128, 5.903], [0.451, 1.992, 9.329], [7.48, 6.122, 13.664], [0.081, 8.651, 8.953], [1.572, 9.753, 10.924], [2.529, 9.743, 5.707], [4.087, 5.102, 9.856], [0.84, 8.974, 7.51], [9.743, 7.241, 9.09], [9.82, 1.981, 8.038], [0.315, 0.647, 6.018], [1.394, 8.502, 9.919], [5.934, 2.507, 5.612], [5.158, 8.145, 8.377], [3.629, 2.382, 12.097], [10.112, 2.566, 10.601], [3.076, 1.689, 8.987], [5.125, 6.864, 14.874], [5.305, 6.587, 7.995], [4.085, 9.95, 12.615], [7.894, 6.068, 7.514], [4.84, 5.087, 11.321], [7.062, 10.428, 5.567], [6.573, 2.849, 9.791], [6.581, 5.103, 5.455], [7.075, 1.338, 7.764], [5.059, 8.904, 5.329], [7.426, 7.683, 5.494], [5.188, 8.404, 9.941], [5.617, 9.606, 12.227], [6.498, 0.249, 10.085], [7.406, 4.059, 10.455], [0.003, 4.905, 6.042], [1.467, 10.311, 6.791], [2.9, 5.617, 5.836], [6.392, 8.9, 7.634], [5.436, 4.038, 5.92], [2.352, 3.07, 12.768], [6.417, 5.274, 10.92], [10.283, 3.161, 13.342], [0.161, 3.307, 5.888], [8.515, 2.015, 5.716], [8.202, 3.662, 11.816], [8.012, 1.692, 16.035], [1.848, 2.852, 9.057], [3.591, 1.819, 10.548], [9.872, 3.595, 11.854], [6.13, 1.46, 9.039], [7.073, 1.446, 6.146], [10.377, 5.223, 7.64], [4.625, 1.343, 8.344], [3.629, 8.592, 6.0], [8.537, 4.848, 9.587], [6.535, 8.962, 5.995], [9.963, 1.967, 6.418], [4.356, 5.309, 8.26], [3.123, 9.792, 11.325], [9.2, 5.596, 5.32], [3.962, 7.042, 13.72], [1.154, 0.675, 10.17], [6.254, 9.276, 10.782], [9.6, 9.755, 9.591], [1.372, 5.433, 5.368], [4.016, 4.548, 5.249], [2.956, 5.472, 7.461], [5.168, 4.098, 7.535], [2.117, 0.875, 7.865], [8.956, 0.84, 13.329], [3.246, 7.139, 5.428], [9.157, 5.873, 8.493], [4.016, 1.038, 13.004], [4.201, 7.429, 23.751], [2.805, 6.81, 18.735], [0.703, 10.244, 23.706], [6.008, 0.102, 19.614], [9.445, 8.38, 18.222], [0.703, 3.624, 22.216], [4.203, 8.875, 22.229], [10.133, 3.8, 15.98], [5.955, 5.039, 21.735], [2.303, 5.014, 19.548], [8.592, 5.099, 17.74], [4.24, 1.006, 19.705], [4.202, 3.623, 22.219], [9.445, 2.869, 18.512], [7.191, 4.228, 15.688], [5.955, 10.289, 21.745], [0.702, 4.989, 23.691], [7.7, 10.243, 23.706], [7.705, 4.99, 23.692], [2.453, 5.038, 21.736], [7.766, 6.307, 19.83], [2.054, 4.242, 17.72], [2.546, 0.014, 19.664], [7.7, 2.185, 23.747], [4.429, 6.307, 12.311], [7.7, 7.43, 23.75], [7.557, 3.741, 20.04], [5.952, 6.285, 23.321], [9.359, 4.782, 19.595], [4.201, 2.183, 23.75], [0.703, 8.877, 22.232], [0.798, 7.844, 18.439], [7.08, 7.957, 14.652], [2.453, 2.509, 21.934], [9.453, 7.762, 21.94], [7.702, 8.876, 22.23], [9.451, 10.289, 21.75], [7.639, 7.786, 18.505], [5.952, 7.762, 21.938], [2.452, 10.29, 21.747], [9.452, 6.284, 23.322], [9.451, 1.042, 23.33], [2.452, 6.285, 23.321], [1.087, 9.089, 20.02], [7.679, 3.082, 17.489], [0.702, 2.186, 23.746], [0.696, 2.874, 17.598], [5.952, 1.038, 23.328], [10.37, 5.11, 11.612], [2.486, 0.449, 16.404], [3.7, 4.214, 15.239], [4.229, 8.986, 20.062], [0.746, 3.742, 20.063], [7.761, 7.281, 16.321], [6.808, 1.372, 18.336], [9.452, 2.51, 21.936], [4.206, 10.241, 23.703], [2.493, 6.472, 14.078], [4.204, 4.989, 23.692], [4.166, 4.325, 20.05], [8.842, 8.398, 13.551], [1.68, 1.198, 18.258], [4.262, 8.088, 18.346], [9.453, 5.038, 21.734], [5.951, 2.51, 21.935], [7.701, 3.624, 22.217], [2.453, 7.764, 21.939], [0.856, 7.417, 16.454], [6.038, 5.028, 19.586], [2.452, 1.04, 23.329], [7.375, 9.085, 20.034], [0.702, 7.43, 23.75], [2.71, 9.374, 17.818], [9.052, 10.2, 11.769], [5.395, 4.927, 16.071], [4.723, 3.619, 12.013], [5.844, 3.998, 17.841], [0.731, 8.014, 14.509], [4.329, 0.88, 16.155], [1.797, 4.224, 14.542], [6.238, 0.46, 16.415], [9.629, 2.013, 14.855], [7.61, 8.489, 11.1], [6.498, 9.739, 14.973], [10.173, 6.082, 14.245], [5.645, 6.632, 18.267], [5.907, 9.351, 17.881], [0.629, 9.488, 12.216], [3.704, 8.686, 13.585], [1.149, 1.9, 15.788], [1.578, 9.793, 15.116], [8.824, 5.439, 15.748], [0.398, 6.152, 19.382], [8.822, 6.488, 12.272]]}, "structure_after_r2SCAN": {"cell_angstrom": [10.5, 10.5, 29.0], "elements": "O Si Si O Si Si O O O O O O O O Si Si O Si O O Si O Si O O O O O O O O O Si Si Si Si O Si O O O O O O O O O Si Si Si O O Si O Si Si Si O O Si O Si O O O O O O O O Si O O O O Hf O Hf Hf O O Hf O O Hf O O O O O O O O O Hf O O O O Hf Hf O Hf Hf Hf O O Hf O Hf O O Hf Hf Hf O Hf O Hf Hf O Hf O O O O O O O O O O O O Hf O O Hf O O Hf Hf O O O Ce Sc O O Ce O Ce Sc Sc O O O O O O O O O Sc O Ce", "tags": "0011110101001001111010101000011110000011100111111000010001011110000010012121122121112112222211121212122112222122222112121111111221211112222112121111111111111111111111", "positions_angstrom": [[3.792, 8.636, 7.636], [7.759, 6.128, 5.903], [0.44, 2.094, 9.295], [7.337, 6.447, 13.482], [0.059, 8.66, 8.934], [1.534, 9.868, 10.849], [2.529, 9.743, 5.707], [4.027, 5.129, 9.83], [0.84, 8.974, 7.51], [9.737, 7.244, 9.092], [9.82, 1.981, 8.038], [0.315, 0.647, 6.018], [1.358, 8.562, 9.919], [5.934, 2.507, 5.612], [5.158, 8.145, 8.377], [3.575, 2.565, 12.035], [10.1, 2.72, 10.537], [3.072, 1.763, 8.929], [4.912, 7.225, 14.624], [5.305, 6.587, 7.995], [3.992, 10.124, 12.501], [7.894, 6.068, 7.514], [4.77, 5.224, 11.288], [7.062, 10.428, 5.567], [6.557, 2.894, 9.797], [6.581, 5.103, 5.455], [7.075, 1.338, 7.764], [5.059, 8.904, 5.329], [7.426, 7.683, 5.494], [5.144, 8.436, 9.932], [5.507, 9.57, 12.218], [6.437, 0.314, 10.117], [7.332, 4.156, 10.447], [0.003, 4.905, 6.042], [1.467, 10.311, 6.791], [2.9, 5.617, 5.836], [6.392, 8.9, 7.634], [5.436, 4.038, 5.92], [2.286, 3.22, 12.702], [6.347, 5.388, 10.862], [10.242, 3.382, 13.249], [0.161, 3.307, 5.888], [8.515, 2.015, 5.716], [8.172, 3.835, 11.798], [7.638, 2.038, 15.764], [1.83, 2.916, 8.936], [3.556, 2.026, 10.476], [9.842, 3.775, 11.753], [6.117, 1.51, 9.033], [7.073, 1.446, 6.146], [10.377, 5.223, 7.64], [4.625, 1.343, 8.344], [3.629, 8.592, 6.0], [8.489, 4.868, 9.557], [6.535, 8.962, 5.995], [9.963, 1.967, 6.418], [4.356, 5.309, 8.26], [3.106, 9.996, 11.15], [9.2, 5.596, 5.32], [3.721, 7.283, 13.518], [1.055, 0.774, 10.134], [6.193, 9.323, 10.766], [9.557, 9.771, 9.517], [1.372, 5.433, 5.368], [4.016, 4.548, 5.249], [2.956, 5.472, 7.461], [5.168, 4.098, 7.535], [2.117, 0.875, 7.865], [8.75, 1.17, 13.076], [3.246, 7.139, 5.428], [9.157, 5.873, 8.493], [4.021, 1.198, 12.872], [3.718, 7.952, 23.47], [2.35, 7.332, 18.546], [0.22, 10.767, 23.425], [5.542, 0.57, 19.335], [8.988, 8.866, 17.859], [0.22, 4.147, 21.935], [3.72, 9.398, 21.948], [9.544, 4.047, 15.815], [5.472, 5.562, 21.453], [1.845, 5.527, 19.27], [8.24, 5.546, 17.465], [3.788, 1.506, 19.403], [3.719, 4.146, 21.937], [8.968, 3.285, 18.349], [6.786, 4.646, 15.456], [5.471, 10.812, 21.463], [0.219, 5.512, 23.41], [7.217, 10.766, 23.424], [7.222, 5.513, 23.41], [1.97, 5.561, 21.454], [7.267, 6.811, 19.48], [1.562, 4.783, 17.41], [2.114, 0.492, 19.411], [7.217, 2.708, 23.466], [4.259, 6.5, 12.158], [7.217, 7.953, 23.469], [7.1, 4.265, 19.81], [5.468, 6.808, 23.04], [8.886, 5.267, 19.337], [3.717, 2.706, 23.468], [0.22, 9.4, 21.95], [0.322, 8.335, 18.226], [6.841, 8.35, 14.337], [1.97, 3.032, 21.653], [8.97, 8.286, 21.658], [7.219, 9.4, 21.949], [8.968, 10.812, 21.468], [7.174, 8.308, 18.196], [5.468, 8.285, 21.657], [1.968, 10.813, 21.466], [8.968, 6.807, 23.04], [8.968, 1.565, 23.049], [1.969, 6.808, 23.04], [0.595, 9.611, 19.748], [7.316, 3.474, 17.197], [0.219, 2.709, 23.465], [0.245, 3.357, 17.473], [5.468, 1.561, 23.047], [10.351, 5.278, 11.477], [2.086, 0.934, 16.189], [3.461, 4.643, 15.124], [3.786, 9.472, 19.765], [0.3, 4.223, 19.729], [7.369, 7.662, 16.04], [6.373, 1.795, 18.03], [8.968, 3.033, 21.654], [3.723, 10.764, 23.422], [2.251, 6.729, 13.866], [3.72, 5.512, 23.41], [3.688, 4.824, 19.756], [8.744, 8.752, 13.406], [1.238, 1.677, 18.022], [3.794, 8.565, 18.043], [8.97, 5.561, 21.453], [5.467, 3.033, 21.654], [7.218, 4.148, 21.936], [1.97, 8.287, 21.658], [0.617, 7.824, 16.262], [5.576, 5.509, 19.31], [1.969, 1.563, 23.048], [6.929, 9.578, 19.746], [0.219, 7.953, 23.469], [2.265, 9.85, 17.554], [9.007, 10.39, 11.659], [5.102, 5.484, 15.983], [4.69, 3.78, 12.022], [5.505, 4.402, 17.635], [0.553, 8.393, 14.342], [3.936, 1.245, 15.88], [1.594, 4.498, 14.402], [5.864, 0.87, 16.139], [9.342, 2.302, 14.711], [7.57, 8.584, 11.051], [6.225, 10.092, 14.759], [9.954, 6.354, 14.04], [5.134, 7.038, 17.856], [5.474, 9.781, 17.605], [0.591, 9.631, 12.142], [3.388, 8.932, 13.44], [0.896, 2.49, 15.604], [1.058, 10.336, 14.936], [8.43, 5.804, 15.488], [-0.071, 6.668, 19.179], [8.801, 6.674, 12.164]]}, "run_times": ["melt and quench of 2 cells with the learned potential PET-MAD, 64 runs (166 atoms): 2,159 to 4,455 s each on 4 vCPUs (AMD EPYC, Intel Xeon).", "r²SCAN relaxation, 127 runs (166 atoms): 387 to 5,953 s each on 16 vCPUs (AMD EPYC, Intel Xeon).", "HSE06 single point, 4 runs (166 atoms): 468 to 1,099 s each on 16 vCPUs (AMD EPYC, Intel Xeon)."]}